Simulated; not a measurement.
{"formula": "MnCrBr6", "space_group": "C2/m", "property": "magnetic ground state among collinear orders", "method": {"name": "r²SCAN+U+rVV10 (U = 1.7 eV on Mn and 1 eV on Cr)", "program": "dft", "known_error": "On oxides and halides with a U in our tests, it told rightly whether a magnet has a net moment or is an antiferromagnet in 158 of 184, missed measured ordered moments by 0.3 μB on average, and gave an order to 10 of 11 that really have none. Its competing phases and elements may have used any of our builds. Put on one zero, their energies agreed within 0.13 meV per atom in nine of ten, but about one magnetic run in fifty ended in another state."}, "notes": ["The moments are spins alone, and a site's is that within a sphere whose radius is about 0.4 of its atom's shortest bond.", "A label such as Br1 counts that element's sites, in the structure's order.", "The polarisation is averaged over about 0.1 eV."], "caution": "Some of these results are doubtful; see the notes after them.", "values": {"magnetic_order": "ferromagnetic", "kind_of_order_is_decided_in_this_method": false, "net_moment_μB_per_formula_unit": 7.0, "magnetisation_T": 0.36, "site_moments_μB": {"Mn": 4.15, "Cr": 2.89, "Br1": -0.08, "Br2": -0.07}, "spin_polarisation_at_fermi_level_percent": 100, "whole_band_gap_of_the_insulating_spin_eV": 2.62, "list_of_orders": [{"order": "parallel spins", "energy_meV_per_magnetic_atom": 0}, {"order": "Cr opposed to Mn (spins opposed in all of the Cr–Mn pairs at 3.14 Å, none of the Mn–Mn pairs at 6.42 Å and none at 6.44 Å)", "energy_meV_per_magnetic_atom": 1.2}, {"order": "spins opposed in half of the Cr–Mn pairs at 3.14 Å, none of the Mn–Mn pairs at 6.42 Å and none at 6.44 Å", "energy_meV_per_magnetic_atom": 1.4}]}, "structure": {"cell": {"a": 6.427, "b": 11.153, "c": 6.279, "beta": 95.01}, "sites": [["Mn", "2a", 0, 0, 0], ["Cr", "2c", 0, 0, 0.5], ["Br", "4i", 0.3133, 0, 0.2867], ["Br", "8j", 0.1553, 0.1554, 0.756]], "relaxed_in": "r²SCAN+U+rVV10 (U = 1.7 eV on Mn and 1 eV on Cr)", "starting_structure": "a calculated one from the Alexandria database"}, "ground_state": {"method": "r²SCAN+U+rVV10", "program": "dft", "energy_above_hull_meV_per_atom": 85}, "notes_on_the_results": {"notes": ["By their coarse meshes of k-points, the list's energies can be several meV off.", "The magnetic order is undecided, since the lowest states are too close to rank with confidence. One of them has a net moment of 4.0 μB per formula unit, and the values are for another.", "No state is clearly lower than this one, of those found from 17 collinear starts. The list's distances and energies, per Mn or Cr atom, are from rougher runs with fewer k-points, on the structure relaxed from parallel spins. With the two compared states relaxed and with the full k-points, the best other state (spins opposed in half of the Cr–Mn pairs at 3.14 Å, none of Mn–Mn at 6.42 Å and none at 6.44 Å) lies 0.1 meV per Mn or Cr atom lower. That is so slight that parallel spins are shown by convention. The list leaves out further states, from +5.7 up.", "The electrons with a U may settle in several states, and this is the lowest that a search found in this cell.", "It is a half-metal, with its gap in the minority spin.", "The crystal comes out as a metal with its U, which suits insulators: a U favours moments, and an order of charges or orbitals that would open a gap can be missed."]}}